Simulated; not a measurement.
{"property": "adsorption energy", "adsorbate": "NH2", "adsorbate_name": "amino radical", "adsorbate_formula": "H2N", "surface": "bare θ-TaN(0001), ending in Ta", "series": ["Adsorption of NHx on bare θ-TaN(0001), ending in Ta, changing the number of H", "Adsorption of the radicals CH3, NH2, OH and F on bare θ-TaN(0001), ending in Ta, changing the element", "Adsorption of NH2 on the bare close-packed faces of TiN, TaN and WC, changing the compound"], "definition": "The energy of the slab with one adsorbate, less those of the relaxed clean slab and the free adsorbate, so that a negative one means binding. It has no zero-point, thermal or spin–orbit term.", "method": "Plane-wave PAW DFT, with a dipole correction and Gaussian smearing of 0.2 eV, extrapolated to none. r²SCAN+rVV10 relaxed the slabs at a cutoff of 570 eV with a shifted 2×2 mesh, and their energies are single points with a shifted 3×3 mesh. rev-vdW-DF2, vdW-DF2 and RPBE each relaxed the lowest structure and its references again, with no search of its own (so a looser form may be lower in it) and with the slab scaled to its own lattice, at 510 eV (570 for vdW-DF2). The free adsorbate is in a box, at Γ with 0.01 eV of smearing. The DFT code's cutoffs are the middle of a smooth edge, and its single points have its search for lower electronic states. The slab's runs have no spin, and that with the adsorbate was tested for a magnetic state.", "slab": "The slab was cut from the bulk crystal, with 7 atomic layers, and Ta outermost on both sides. The lowest 3 are held at the bulk's places. Its cell has 48 Ta and 36 N, and one adsorbate on one side, which is 1.12 per nm².", "search": "The learned potential PET-MAD with D3 and another learned potential proposed poses from 208 starts and 24 further moves. DFT took a few steps in 8 trials, and went on to relax 5. The search was for the whole molecule, and didn't look for its reactions, whose products may lie much lower. Starts were put in contact, so a barrier may lie between the gas and a structure here.", "known_errors": "Against 5 measured energies of small molecules on RuO₂, IrO₂ and TiN, r²SCAN+rVV10 failed our check. It missed them by 0.47 eV on average (41% of their mean), mostly binding too strongly. The other methods' errors in the energies were 31% in rev-vdW-DF2, 17% in vdW-DF2 and 36% in RPBE. Against the RPA on its own structures, on Cu, Ru, Mo and TiN, r²SCAN+rVV10 bound molecules more strongly by 0.42 eV on average (44%, in 38 cases), and atoms and radicals by 0.45 eV (12%, in 17). rev-vdW-DF2 did so by 21% and 13%. In 70 random cases, two searches that were at least as thorough as this one differed by over 0.05 eV in five (by up to 1.2 eV, or about 50%), and in a sixth only one of them found a minimum with the molecule whole. So a lower structure is missed in a few per cent or more. In 25 cases, 1.3 to 2 times the area moved the energy by 0.02 eV on average (1%), and 0.19 at most. On ten metallic faces two more held layers moved CO's and O's energies by 0.06 eV on average (2%), and by 0.13 at most.", "notes": ["θ-TaN has the structure of WC, and isn't the usual hexagonal phase, ε. Barrier films are mostly cubic or amorphous.", "The energies here count from a higher, metastable form."], "doubts": ["Some of these results are doubtful; see the notes after them."], "adsorption_energy_eV": {"r²SCAN+rVV10": -4.59, "rev-vdW-DF2": -4.48, "vdW-DF2": -3.84, "RPBE": -3.78}, "agreement": "The 4 functionals agree on the sign. They span 0.81 eV, or 18% of r²SCAN+rVV10's value.", "lower_product_from_another_start": {"about": "So in r²SCAN+rVV10 the whole adsorbate is at best metastable. The barrier to this wasn't calculated and may be high, and other products may lie lower.", "binding": "It is split into NH (bonded to the surface's Ta) and H (bonded to the surface's Ta). Within the adsorbate 1 N–H bond opened.", "energy_from_the_same_zero_eV": {"r²SCAN+rVV10": -6.61, "rev-vdW-DF2": -6.38, "vdW-DF2": -5.76, "RPBE": -5.64}}, "in_r²SCAN+rVV10": {"geometry": {"about": "A bond here is a distance within 0.4 Å of the sum of two covalent radii, or 0.3 Å with H.", "binding": "Its N is bonded to 3 Ta of the surface, in a hollow with an atom of the next layer beneath it.", "bonds_to_the_surface": {"adsorbate N (which had bonds to 2 H) to surface Ta (which had 3 N among its neighbours)": {"ang": [2.16, 2.32, 2.33], "bond_index_ICOBI": [0.55, 0.35, 0.35]}}, "height_of_its_lowest_N_over_the_outermost_Ta_ang": 1.47, "its_most_changed_bonds_free_and_adsorbed_ang": {"N–H": [[1.026, 1.034], [1.026, 1.034]]}, "angles_free_and_adsorbed_deg": {"at its bonded N": [[102.8], [102.5]]}, "largest_move_in_the_slab_but_for_H_ang": {"Ta": 0.05}, "shortest_distance_to_its_periodic_images_ang": 8.79}, "parts_of_the_energy_eV": {"straining_the_slab": 0.07, "straining_the_adsorbate": 0.01, "joining_the_two_in_those_shapes": -4.67}, "rVV10's_term_within_the_whole_eV": -0.19, "bader_charges_e": {"net_on_the_adsorbate's_atoms": -0.66, "at_its_closest_bonds_before_and_after": {"adsorbate N (which had bonds to 2 H)": [-0.67, -1.44], "surface Ta (which had 3 N among its neighbours)": [0.79, 1.08]}}, "dipole_of_the_free_adsorbate_debye": 1.77, "work_function_clean_and_covered_eV": [5.23, 4.68], "d_band_centre_of_the_clean_site_from_the_fermi_level_eV": {"Ta": 1.42}, "moments_muB": {"free_adsorbate": 1.0, "clean_slab": 0.0, "slab_with_the_adsorbate": 0.0, "of_which_on_the_adsorbate_by_hirshfeld": 0.0}, "vibrations": {"about": "Harmonic and unscaled. The slab is fixed. Modes against the surface are rough, and those under 100 cm⁻¹ aren't listed.", "free_per_cm": [3455, 3361, 1531], "adsorbed_per_cm": [3237, 3205, 1495, 691, 472, 428, 360, 310, 179], "change_of_zero_point_energy_on_adsorption_eV": 0.13}, "structure": {"about": "In Å, from the slab's nearest atom, with z along the outward normal.", "cell_ang": [[10.15, 0.0, 0.0], [-5.075, 8.79, 0.0], [0.0, 0.0, 26.0]], "adsorbate": ["N 0.80 1.38 1.45", "H 0.16 1.89 2.09", "H 1.56 1.08 2.09"], "nearest_atoms_of_the_slab": ["Ta 0.00 0.00 0.00", "Ta 2.59 1.53 -0.02", "Ta 0.03 3.01 -0.02", "N 0.87 1.50 -1.45", "Ta 2.58 -1.45 -0.02", "Ta -2.55 1.50 -0.02", "Ta 2.58 4.46 -0.02", "N 0.87 -1.43 -1.48", "N -1.68 0.04 -1.48", "N 3.41 0.04 -1.48"]}}, "as_the_other_functionals_relaxed_it": {"rev-vdW-DF2": {"lattice_longer_by_percent": 0.3, "bond_from_its_N_to_Ta_ang": 2.17}, "vdW-DF2": {"lattice_longer_by_percent": 2.7, "bond_from_its_N_to_Ta_ang": 2.21}, "RPBE": {"lattice_longer_by_percent": 1.2, "bond_from_its_N_to_Ta_ang": 2.18}}, "orbital_levels_from_the_vacuum_eV": {"about": "An empty level within 1.2 eV of the vacuum is left out.", "r²SCAN+rVV10": {"free_adsorbate": {"highest_filled": -7.51, "lowest_empty": -3.56}}}, "notes_on_the_results": {"doubts": ["In r²SCAN+rVV10, the DFT code gave the warning unconfirmed_nonmagnetic_state for the slab with the adsorbate."]}, "runs_below": "They are those on the slab with its adsorbate, and any that ran out of memory. The references' had like inputs, and are left out with their warnings. The first steps were stopped after six on purpose, which the DFT code can call a failure.", "run_times": ["relaxations with a learned potential, and not DFT (87 atoms): 15 s on one shared H100.", "search for poses with the learned potential PET-MAD-S 1.6.0 and D3 (87 atoms): 298 s on 16 vCPUs (Intel Xeon).", "r²SCAN+rVV10 first steps from several poses in the DFT code, 3 runs (87 atoms): 283 to 877 s each on 8 vCPUs (AMD EPYC).", "r²SCAN+rVV10 relaxation, 3 runs (87 atoms): 127 to 250 s each on 8 vCPUs (AMD EPYC).", "r²SCAN+rVV10 forces at displaced structures, for vibrations, in the DFT code (87 atoms): 1,398 s on 8 vCPUs (AMD EPYC).", "r²SCAN+rVV10 single point (87 atoms): 4,603 s on 16 vCPUs (AMD EPYC).", "r²SCAN+rVV10 single point (87 atoms): 1,429 s on 8 vCPUs (Intel Xeon).", "run in the DFT code that needed more memory: 405 s on 8 vCPUs (AMD EPYC).", "rev-vdW-DF2 relaxation, 2 runs (87 atoms): 102 to 139 s each on 8 vCPUs (AMD EPYC, Intel Xeon).", "rev-vdW-DF2 single point, 2 runs (87 atoms): 129 to 197 s each on 8 vCPUs (AMD EPYC, Intel Xeon).", "vdW-DF2 relaxation, 2 runs (87 atoms): 180 to 199 s each on 8 vCPUs (AMD EPYC, Intel Xeon).", "vdW-DF2 single point, 2 runs (87 atoms): 122 to 161 s each on 8 vCPUs (AMD EPYC).", "RPBE relaxation, 2 runs (87 atoms): 99 to 199 s each on 8 vCPUs (AMD EPYC, Intel Xeon).", "RPBE single point, 2 runs (87 atoms): 128 s each on 8 vCPUs (AMD EPYC)."]}